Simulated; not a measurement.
{"formula": "C6H16Cl2CuN8O2S2", "space_group": "P2_1/c", "property": "effective masses", "method": {"name": "r²SCAN+rVV10 without spin–orbit coupling or phonons, as the bare bands' conductivity masses, averaged over each edge's carriers at 300 K", "program": "The DFT code and BoltzTraP2 26.3.1"}, "notes": ["A carrier's mass is the harmonic mean over directions.", "The distance to the next band is the least at one k-point, among the states within 0.1 eV of the edge.", "A density-of-states mass is that of one band with both spins which would hold as many carriers.", "The moments are held in their order, which a real crystal may have lost at 300 K. Another order, even of nearly the same energy, can halve or double a heavy mass.", "Values are capped at 50 mₑ. A heavier mass is only rough, and the interpolation's noise can make it far too light.", "Coordinates of k are in the reciprocal axes of the conventional cell.", "The remaining notes are on the crystal's structure and ground state.", "Without a U, the gap in r²SCAN+rVV10 of a compound with moments on an open d shell can be several times too narrow.", "r²SCAN+rVV10 can choose the wrong magnetic order, or give one to a crystal that really has none."], "caution": "Some of these results are doubtful; see the notes after them.", "values": {"electron_mass_mₑ": "over 50", "electron_masses_by_direction_mₑ": {"at 5° from [101]": 48, "along [10−1]": "over 50", "along b": "over 50"}, "electron_density_of_states_mass_mₑ": 13, "effective_density_of_conduction_states_at_300_K_per_cm3": 1.2e+21, "conduction_bottom_at": "near k = (0.07, 0, −0.32)", "distance_to_the_next_conduction_band_of_its_spin_eV": 0.0, "distance_to_the_conduction_bottom_of_the_other_spin_eV": 2.81, "hole_mass_mₑ": 8.3, "hole_masses_by_direction_mₑ": {"at 11° from the normal to the ab plane": 5.6, "along b": 11, "at 11° from a": 11}, "hole_density_of_states_mass_mₑ": 6.1, "effective_density_of_valence_states_at_300_K_per_cm3": 3.8e+20, "valence_top_at": "Γ", "distance_to_the_next_valence_band_of_its_spin_eV": 0.0, "distance_to_the_valence_top_of_the_other_spin_eV": 0.0}, "structure": {"cell": {"a": 9.289, "b": 9.827, "c": 8.315, "beta": 92.2}, "sites": [["Cu", "2a", 0, 0, 0], ["C", "4e", 0.2974, 0.0866, 0.9488], ["C", "4e", 0.3043, 0.0726, 0.5122], ["C", "4e", 0.3324, 0.09, 0.6859], ["O", "4e", 0.354, 0.6971, 0.3773], ["N", "4e", 0.0899, 0.0241, 0.7815], ["N", "4e", 0.2324, 0.0696, 0.8005], ["N", "4e", 0.4318, 0.1226, 0.9185], ["N", "4e", 0.4548, 0.1241, 0.7571], ["H", "4e", 0.0329, 0.0952, 0.7128], ["H", "4e", 0.0891, 0.566, 0.2162], ["H", "4e", 0.2155, 0.138, 0.4702], ["H", "4e", 0.2714, 0.5322, 0.9863], ["H", "4e", 0.2631, 0.7282, 0.4212], ["H", "4e", 0.401, 0.0962, 0.4479], ["H", "4e", 0.3959, 0.7258, 0.8212], ["H", "4e", 0.5171, 0.1492, 1], ["S", "4e", 0.2187, 0.0589, 0.1248], ["Cl", "4e", 0.0613, 0.7131, 0.012]], "relaxed_in": "r²SCAN+rVV10", "starting_structure": "a measured one from the Crystallography Open Database"}, "ground_state": {"method": "r²SCAN+rVV10", "program": "dft", "energy_above_hull_meV_per_atom": 212, "magnetic_order": "ferromagnetic", "kind_of_order_is_decided_in_this_method": false}, "notes_on_the_results": {"notes": ["Electrons, whose edge lies at a point near k = (0.07, 0, −0.32): 47.5 mₑ at 5° from [101], 67 along [10−1] and 100 along b, with a harmonic mean of 65. Their density-of-states mass, that of one band with both spins which would hold as many carriers as all their valleys do, is 13.2 mₑ. At the edge's own wavevector, the next band of its spin lies 0.02 eV higher. Among the states within 0.1 eV of the edge, that vertical distance falls to zero. The other spin's edge lies about 2.81 eV higher.", "HSE06 puts the valence top at zone-boundary point k = (0.5, 0, 0), so the holes' masses may differ from these.", "The gap of these bands, 1.28 eV, is well under HSE06's, 2.66, but HSE06 can overstate the gaps of such compounds, so either may be the nearer.", "The remaining notes are on the crystal's structure and ground state.", "The magnetic order is undecided, since the lowest states are too close to rank with confidence."], "on_the_method": {"known_error": "We have no test on magnets or on crystals of molecules or on bands as narrow as its electrons' and holes', whose masses depend strongly on the functional, and whose real carriers often hop as small polarons."}}, "run_times": {"this_property": ["r²SCAN+rVV10 single point with band energies, 6 runs (74 atoms, 48 k-points, spin-polarised): from 34 s (bands at 26 k-points) to 6.3 min (bands at 320 k-points) on 16 vCPUs, summing to 17 min.", "BoltzTraP2, band interpolation and Boltzmann transport (74 atoms, 16 bands, 326 irreducible k-points): 3 s on 4 vCPUs (AMD EPYC).", "Together these used 4.4 vCPU-hours."]}}